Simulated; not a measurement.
{"formula": "Cu4MnSi2S7", "space_group": "C2", "property": "band gap and magnetic moments under pressure", "method": {"name": "r²SCAN, from cells of slightly less and more volume with the shape and atoms relaxed, at 0 K", "program": "dft", "known_error": "In our tests of r²SCAN on nine mostly stiff crystals without moments, the gap's dE/d ln V was on average 1.0 eV from the measured one and its dE/dP 7 meV per GPa, though a soft crystal's error per GPa can be many times that, and those tests say nothing of a magnet's slopes."}, "notes": ["The remaining notes are on the crystal's structure and ground state.", "r²SCAN can choose the wrong magnetic order, or give one to a crystal that really has none."], "caution": "Some of these results are doubtful; see the notes after them.", "structure": {"cell": {"a": 11.522, "b": 5.324, "c": 8.298, "beta": 99.52}, "sites": [["Cu", "4c", 0.1403, -0.0003, 0.4359], ["Cu", "4c", 0.2091, 0.5, 0.1424], ["Mn", "2a", 0, 0.0166, 0], ["Si", "4c", 0.077, 0.5215, 0.7108], ["S", "2b", 0, 0.2788, 0.5], ["S", "4c", 0.0645, 0.7381, 0.2262], ["S", "4c", 0.1471, 0.2765, 0.9074], ["S", "4c", 0.215, 0.741, 0.6469]], "relaxed_in": "r²SCAN", "starting_structure": "a guess, made by putting other elements into another crystal's structure, and relaxing or resizing it with learned potentials"}, "values": {"gap_slope_with_pressure_meV_per_GPa": null, "gap_slope_with_log_volume_eV": null, "least_direct_gap_slope_with_log_volume_eV": null, "log_moment_slope_with_log_volume": 0.06, "hydrostatic_bulk_modulus_GPa": 84.9}, "ground_state": {"method": "r²SCAN", "program": "dft", "energy_above_hull_meV_per_atom": 0, "band_gap_eV": 1.61, "magnetic_order": "antiferromagnetic"}, "notes_on_the_results": {"notes": ["With 2% less and more volume (steps of 0.02 in ln V), and the shape and atoms relaxed, in the same magnetic order, the pressure changes by +1.78 and −1.62 GPa, which is a bulk modulus of 84.9 GPa. Each 1% of volume changes a by 0.36%, b by 0.33% and c by 0.30%, and the angles too.", "The r²SCAN gap changes by −16 meV when squeezed and by −20 meV when stretched. Those make no single slope. The squeezed side alone gives a dE/d ln V of 0.80 eV and the stretched side −0.99, and neither counts as a result.", "The least direct gap changes by +21 meV when squeezed and by −33 meV when stretched. Those make no single slope. The squeezed side alone gives a dE/d ln V of −1.03 eV and the stretched side −1.63, and neither counts as a result.", "The integral of the spin density's size, which is 0.36 μB per atom, changes by −0.12% when squeezed and by +0.11% when stretched, so d ln m/d ln V is 0.06.", "The remaining notes are on the crystal's structure and ground state.", "Without a U, the gap in r²SCAN of a compound with moments on an open d shell can be several times too narrow."]}, "run_times": {"this_property": ["r²SCAN relaxation in a fixed cell, 9 runs (28 atoms, 90 k-points, spin-polarised): from 75 s (3 steps) to 2.6 min (5 steps) on 16 vCPUs, summing to 19 min.", "r²SCAN single point with band energies, 3 runs (28 atoms, 90 k-points, spin-polarised): from 83 s (bands at 37 k-points) to 1.9 min (bands at 80 k-points) on 16 vCPUs (AMD EPYC), summing to 4.8 min.", "Together these used 6.3 vCPU-hours."]}}